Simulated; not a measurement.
{"defect": "W in place of In", "place": "0.7 Å into the amorphous In₃GaZn₂O₈ from interface 2, amorphous In₃GaZn₂O₈ over amorphous HfO₂", "stack": "amorphous HfO₂ on amorphous In₃GaZn₂O₈", "series": ["an impurity on one In site of amorphous In₃GaZn₂O₈ (at atom In39) in a stack of amorphous HfO₂ on amorphous In₃GaZn₂O₈, by its element"], "model": "The clean cell has 260 atoms and is 11.0 × 11.0 Å in the plane. It repeats 14 Å of amorphous In₃GaZn₂O₈ and 12 Å of amorphous HfO₂, with no vacuum. The periodic stack has 14 Å of amorphous In₃GaZn₂O₈ and 12 Å of amorphous HfO₂, with two abrupt interfaces and no hydrogen. Both glasses were melted and quenched together, with walls to keep their cations from mixing, on the learned potential NEP89, and then annealed on the learned potential PET-MAD, while a restraint kept the layers from polarising along the normal. This one was chosen from 8 that r²SCAN relaxed, by their energies, gaps, built-in fields and odd coordinations. It was quenched as InGaZnO₄, and In then replaced half of the Ga, evenly in depth and on the sites with more neighbours. r²SCAN aged it by keeping whichever of 812 local disturbances lowered it, and relaxed its atoms and its period at a fixed area. The glass rearranged on that replacement, with atoms moving by up to 2.3 Å, so a site may have other neighbours than in the InGaZnO₄ stack. The disorder of so small a cell leaves a built-in field of about 0.4 V/nm in the amorphous In₃GaZn₂O₈, in r²SCAN. It is one model of many possible local structures.", "method": "Plane-wave PAW DFT in our DFT code, with waves that fade out about a cutoff of 510 eV and end at 561, the one k-point (¼, ¼, ¼) and 0.01 eV of Gaussian smearing. The meta-GGA r²SCAN and the screened hybrid HSE06 each relaxed all the atoms, at a fixed lattice. The learned potential PET-MAD, which knows no charge, relaxed 44 starts near this site and proposed 12 forms. Rough neutral single points, and then the relaxed states' orbitals, suggested which charges could be stable with the Fermi level between about -0.2 and 3.9 eV on HSE06's scale below. No charge past ±4 was tried, nor past ±2 in a cell that differs from the clean one only by an O atom or an added H. r²SCAN relaxed the likeliest forms, and some that were built by rule, with the charge +3, +2, +1, 0 or −1. In each charge that it held, it also relaxed any new form among the lowest two that another learned potential found from those forms and 32 or more distortions. That search had two rounds, whose starts and forms are counted together, repeats included. The second had more and other distortions, and handed up to twice as many forms to r²SCAN. In the end, in the model of the images, one Gaussian and its dipole were replaced, unless that gave a lower energy, by three Gaussian charges of either sign, at the defect's centre and 4 Å above and below it, which add up to its own and are fitted to the far atoms' potential. The forms were then ranked again. HSE06 relaxed the lowest of them and further starts, with the charge +3, +2, +1 or 0. Each charge's lowest state was then solved again, in every functional, with a free spin and a search for lower electronic states. A charge counts only if it stays at the defect. Its periodic images are removed by this study's own solution of Komsa and Pasquarello's model, with a Gaussian charge and a fitted dipole between layers of calculated permittivity, lined up at the far atoms. As a check, HSE06 relaxed each state again in a cell of twice the area, without that search. A layer's band edges are calculated apart, in the same functional on a k-mesh, and lined up by the potential at its inner atoms. They are the bulk material's, and lack a thin layer's confinement, though a monolayer's are those of the lone sheet. A crystal's have r²SCAN's shift from spin–orbit coupling, which nothing else has, and a glass's lie in the tails of its bands. No energy has vibrations or temperature.", "known_errors": "Against 10 measured levels of dangling bonds at Si and SiC under SiO₂, HSE06 was 0.58 eV off on average (28% of the gap). That failed our check, as it did no better between like cases than predicting no change. On Si its +1/0 levels were on average 0.31 eV too low (28%), and its 0/−1 levels 0.13 eV too high (12%). On SiC those of a C adatom over a second-layer C, which may not be the measured centre, were 2.01 eV too high (62%). Against 46 measured levels of main-group defects in bulk crystals, placed in the middle of such stacks' channels, HSE06 gave a value for 43, and was 0.13 eV off on average (7% of the gap). That missed our marks, but beat predicting no change between like cases. Against 24 measured levels of transition metals placed likewise, HSE06 was 0.18 eV off on average (13% of the gap). That passed our check. Against 9 measured levels in insulators, which are less surely assigned, HSE06 gave a value for 7, and was 0.54 eV off on average (8% of the insulator's calculated gap), mostly too low. That missed our marks, but beat predicting no change between like cases. Against 36 measured valence offsets at insulators, HSE06 was 0.73 eV off on average (36% of their size), mostly too low. That missed our marks, but beat predicting no change between like cases. HSE06's isotropic hyperfine couplings were a median of 22% from 9 measured ones. That missed our marks, but beat predicting no change between like cases. A 4×4 k-mesh moved r²SCAN's formation energies of seven defects by up to 0.03 eV (about 1%) in a stack on Si that is 12 Å wide, and a Si vacancy's by 0.18 eV (about 5%) in one of 11 Å. The search for forms had one round unless the method says two, and it can miss a lower one, above all in a glass. After one round, a harder search put some charge over 0.1 eV lower in r²SCAN in 18 of 70 random defects, by 0.55 eV on average (19% of those formation energies) and up to 1.3. After two, a third round did so in 8 of 50 others, by 0.47 eV on average (23% of those formation energies) and up to 1.0. A state with fewer than two unpaired electrons had our DFT code's light search for lower electronic states, and its standard one lowered none of 180 such states. In 139 defects, VASP's r²SCAN levels on the same structures differed by 0.02 eV on average (0.8% of the first layer's HSE06 gap).", "notes": ["In HSE06's charge +3 the stack has rebonded well beyond the defect, and an atom over 5 Å away has moved by over 1 Å. Its energy and levels include that rearrangement.", "A cell of twice the area moves HSE06's energy of charge +2 by -0.31 eV, so the values aren't converged to better than that.", "In a cell of twice the area, charge +2 relaxed to other bonds, which is part of its change there.", "A level within about 1 eV of an edge of amorphous In₃GaZn₂O₈ may be that of a carrier which the glass traps by itself, beside the defect.", "At a level outside the gap of amorphous In₃GaZn₂O₈, one of the two charges would in time give its carrier to those bands. It stays at the defect here, since this thin cell's gap is wider or its own atoms hold it."], "conventions": "Edges, levels and orbitals count from each functional's own valence edge of amorphous In₃GaZn₂O₈, where that layer comes nearest to the defect. A formation energy has the Fermi level there, and exchanges atoms with bcc W and tetragonal In. A solid element has its r²SCAN structure, a dense k-mesh, and no spin unless it's Cr, Mn, Fe, Co or Ni. A hybrid's energy for a metal is a doubtful zero, as the program often warned there of an unstable state, and its search lowered Co and Ni by 0.1 to 0.3 eV an atom. Atoms keep their numbers in the clean stack. The near atoms' places count from the defect's centre, with z across the layers. Each is at its periodic image nearest that, so a bond may cross the cell's edge. An IAO charge is an atom's charge in our DFT code's intrinsic atomic orbitals. A distortion includes any shift of whole layers against each other, which so small a cell can exaggerate.", "the_site_in_the_clean_stack_in_HSE06": {"atoms": [{"atom": "In39", "bonds_angstrom": ["O 2.118", "O 2.139", "O 2.157", "O 2.259", "O 2.313", "O 2.335"], "iao_charge": 1.18}]}, "band_edges_eV": {"HSE06": {"amorphous In₃GaZn₂O₈": {"valence": 0.0, "conduction": 2.26}, "amorphous HfO₂": {"valence": 0.01, "conduction": 5.56}}, "HISS": {"amorphous In₃GaZn₂O₈": {"valence": 0.0, "conduction": 3.19}, "amorphous HfO₂": {"valence": 0.01, "conduction": 6.36}}, "TASK": {"amorphous In₃GaZn₂O₈": {"valence": 0.0, "conduction": 2.07}, "amorphous HfO₂": {"valence": -0.18, "conduction": 5.14}}, "r²SCAN": {"amorphous In₃GaZn₂O₈": {"valence": 0.0, "conduction": 1.18}, "amorphous HfO₂": {"valence": -0.1, "conduction": 4.35}}}, "lowest held charges as the Fermi level rises through the gap of amorphous In₃GaZn₂O₈": {"HSE06": ["+3"], "HISS": ["+3"], "TASK": ["+3"], "r²SCAN": ["+3"]}, "charge_transition_levels": [{"charges": "+3/+2", "eV": {"HSE06": 3.4, "HISS": 3.79, "TASK": 2.97, "r²SCAN": 2.62}, "against amorphous In₃GaZn₂O₈": {"over the conduction edge": ["HSE06", "HISS", "TASK", "r²SCAN"]}, "in_HSE06": {"both_charges_can_be_the_lowest": false, "mass_weighted_distortion_angstrom_root_u": 25.6, "note": "The two charges differ in their bonds, so the distortion and any relaxation energy include that rebonding, which may have a barrier.", "from the edges of amorphous In₃GaZn₂O₈, eV": {"over_valence": 3.4, "under_conduction": -1.14}, "from the edges of amorphous HfO₂, eV": {"over_valence": 3.4, "under_conduction": 2.16}, "at the fixed atoms of charge +2": {"vertical_level_eV": 1.09, "relaxation_energy_eV": 2.31}, "eV in a cell of twice the area": 2.96}}, {"charges": "+3/+1", "eV": {"HSE06": 2.88, "HISS": 3.51, "TASK": 2.36, "r²SCAN": 2.02}, "against amorphous In₃GaZn₂O₈": {"over the conduction edge": ["HSE06", "HISS", "TASK", "r²SCAN"]}, "in_HSE06": {"both_charges_can_be_the_lowest": true, "mass_weighted_distortion_angstrom_root_u": 21.5, "note": "The two charges differ in their bonds, so the distortion and any relaxation energy include that rebonding, which may have a barrier.", "from the edges of amorphous In₃GaZn₂O₈, eV": {"over_valence": 2.88, "under_conduction": -0.62}, "from the edges of amorphous HfO₂, eV": {"over_valence": 2.87, "under_conduction": 2.68}, "eV in a cell of twice the area": 2.8}}, {"charges": "+2/+1", "eV": {"HSE06": 2.36, "HISS": 3.23, "TASK": 1.76, "r²SCAN": 1.41}, "against amorphous In₃GaZn₂O₈": {"over the conduction edge": ["HSE06", "HISS", "r²SCAN"], "in the gap": ["TASK"]}, "in_HSE06": {"both_charges_can_be_the_lowest": false, "mass_weighted_distortion_angstrom_root_u": 23.0, "note": "The two charges differ in their bonds, so the distortion and any relaxation energy include that rebonding, which may have a barrier.", "from the edges of amorphous In₃GaZn₂O₈, eV": {"over_valence": 2.36, "under_conduction": -0.1}, "from the edges of amorphous HfO₂, eV": {"over_valence": 2.35, "under_conduction": 3.2}, "eV in a cell of twice the area": 2.64}}], "U = E(q+1) + E(q−1) − 2E(q), in eV, by q": {"+2": {"HSE06": -1.04, "HISS": -0.56, "TASK": -1.21, "r²SCAN": -1.21}}, "charge_states": [{"charge": "+3", "formation_energy_eV": {"HSE06": -8.54, "HISS": -10.07, "r²SCAN": -5.84}, "in_HSE06": {"net_spin_moment_mu_B": 0, "atoms": [{"atom": "W261", "bonds_angstrom": {"O102": 1.777, "O125": 1.806, "O70": 1.812, "O61": 2.019, "O225": 2.031, "O181": 2.187}, "iao_charge": 2.01}, {"atom": "In4", "bonds_angstrom": {"O235": 2.073, "O196": 2.089, "O66": 2.11, "O115": 2.184, "O119": 2.205}, "iao_charge": 1.26, "iao_charge_in_the_clean_stack": 1.24}, {"atom": "O220", "bonds_angstrom": {"Zn52": 1.951, "In36": 2.028, "In37": 2.229}, "bond_angles_degrees": [91.1, 98.8, 145.7], "iao_charge": -0.98, "iao_charge_in_the_clean_stack": -0.84}, {"atom": "In14", "bonds_angstrom": {"O115": 2.047, "O185": 2.047, "O236": 2.093, "O215": 2.136, "O209": 2.322}, "iao_charge": 1.18, "iao_charge_in_the_clean_stack": 1.17}, {"atom": "O124", "bonds_angstrom": {"In37": 2.08, "Zn52": 2.091, "Zn50": 2.094, "In1": 2.18}, "bond_angles_degrees": [79.8, 91.6, 92.9, 109.6, 129.2, 138.0], "iao_charge": -1.03, "iao_charge_in_the_clean_stack": -0.95}, {"atom": "Ga18", "bonds_angstrom": {"O119": 1.826, "O215": 1.845, "O68": 1.856, "O206": 1.869}, "bond_angles_degrees": [95.0, 96.6, 97.9, 106.4, 123.1, 129.8], "iao_charge": 1.02, "iao_charge_in_the_clean_stack": 0.99}, {"atom": "In24", "bonds_angstrom": {"O253": 2.024, "O77": 2.053, "O222": 2.065, "O93": 2.098}, "bond_angles_degrees": [93.5, 100.8, 102.8, 110.1, 121.6, 123.7], "iao_charge": 1.26, "iao_charge_in_the_clean_stack": 1.25}, {"atom": "O206", "bonds_angstrom": {"Ga18": 1.869, "Zn49": 2.143, "In13": 2.164}, "bond_angles_degrees": [87.5, 128.6, 137.1], "iao_charge": -0.94, "iao_charge_in_the_clean_stack": -0.82}], "new_bonds_angstrom": {"In14–O209": 2.32, "In25–O69": 2.47, "In27–O240": 2.36, "In35–O186": 2.38, "In36–O133": 2.23, "In37–O220": 2.23, "Zn43–O245": 2.19, "Zn49–O206": 2.14, "Zn50–O124": 2.09, "Zn52–O220": 1.95, "O61–W261": 2.02, "O70–W261": 1.81, "O102–W261": 1.78, "O125–W261": 1.81, "O181–W261": 2.19, "O225–W261": 2.03}, "broken_bonds_angstrom": {"In4–O220": 3.76, "In14–O124": 2.88, "Ga18–O220": 3.11, "In24–O206": 3.25, "In36–O102": 3.31, "Zn43–O133": 3.11, "Zn50–O70": 2.41, "Zn52–O102": 2.87}, "largest_move_of_a_host_atom_angstrom": {"within 5 Å": 1.52, "beyond": 1.19}, "localised_orbitals": [{"eV": 4.31, "spin": "both", "filling": 0.0, "share_on_the_near_atoms": 0.69, "largest_shares": {"W261": 0.39, "O125": 0.09}}, {"eV": 4.36, "spin": "both", "filling": 0.0, "share_on_the_near_atoms": 0.76, "largest_shares": {"W261": 0.43, "O125": 0.09, "O102": 0.07}}, {"eV": 4.53, "spin": "both", "filling": 0.0, "share_on_the_near_atoms": 0.57, "largest_shares": {"W261": 0.32, "O102": 0.08, "O70": 0.07}}], "included_correction_for_periodic_images_eV": 0.39, "near_atoms_angstrom": {"W261": [-0.04, 0.04, 0.02], "O70": [-0.08, -1.1, 1.43], "O125": [-1.48, -0.59, -0.86], "O102": [-0.68, 1.46, 0.89], "O61": [1.11, -1.1, -1.19], "O225": [0.87, 1.33, -1.26], "O181": [1.87, 0.62, 0.92], "Ga7": [2.11, 2.3, 0.0], "O204": [-1.68, 1.77, -2.13], "Hf150": [2.54, 0.17, -2.18], "Zn50": [-2.41, -1.44, 1.92], "O230": [-1.97, -2.83, 0.69], "O75": [2.11, -2.62, 1.06], "In32": [0.05, -3.38, 1.0], "Hf162": [-2.11, -0.03, -2.93], "In27": [3.33, -0.92, 1.18], "O107": [0.85, 3.66, 0.15], "In36": [1.91, 1.52, 2.94], "O220": [0.14, 0.94, 3.74], "Zn52": [-1.77, 0.7, 3.42], "In13": [-0.82, 3.52, 1.54], "In37": [0.46, -1.26, 3.74], "O124": [-1.61, -1.34, 3.85], "O93": [0.64, -3.44, 3.1], "Zn49": [-3.52, 2.36, 2.01], "O206": [-2.05, 3.24, 3.29], "O222": [0.62, 4.31, 2.93], "O215": [-2.44, 1.24, 5.22], "In1": [-2.89, -2.95, 4.58], "Ga18": [-1.78, 2.96, 5.12], "In24": [-0.26, -5.13, 3.96], "O77": [-2.29, -4.86, 4.11], "In14": [-1.97, -0.37, 6.54], "O185": [-2.13, -2.41, 6.43], "O119": [-0.46, 3.59, 6.22], "O115": [-0.36, 0.68, 7.24], "O253": [0.33, -4.64, 5.83], "In4": [1.09, 2.3, 7.11], "O68": [-3.34, 3.82, 5.65], "O66": [2.38, 0.63, 7.19], "O236": [-4.04, -0.21, 6.78], "O235": [2.44, 3.84, 6.75], "O209": [-2.21, -0.39, 8.85], "O196": [0.41, 2.57, 9.07]}}, "change of HSE06's formation energy in a cell of twice the area, eV": 0.14, "higher_forms_without_the_electronic_search": {"r²SCAN": [{"eV_higher": 0.2, "net_spin_moment_mu_B": 0, "new_bonds_angstrom": {"In14–O209": 2.41, "In37–O220": 2.25, "Zn49–O206": 2.15, "Zn50–O124": 2.11, "Zn52–O220": 1.94, "O61–W261": 2.02, "O70–W261": 1.83, "O102–W261": 1.79, "O125–W261": 1.81, "O181–W261": 2.29, "O225–W261": 2.03}, "broken_bonds_angstrom": {"In4–O220": 3.61, "In14–O124": 2.72, "Ga18–O220": 3.03, "In24–O206": 3.22, "In36–O102": 3.3, "Zn45–O68": 2.52, "Zn50–O70": 2.42, "Zn52–O102": 2.88}}, {"eV_higher": 0.62, "net_spin_moment_mu_B": 0, "new_bonds_angstrom": {"In14–O209": 2.35, "In27–O240": 2.18, "Zn49–O99": 2.2, "Zn50–O124": 2.14, "Zn52–O220": 1.97, "O61–W261": 1.97, "O70–W261": 1.84, "O102–W261": 1.8, "O125–W261": 1.8, "Hf151–O207": 2.42, "O181–W261": 2.31, "O225–W261": 2.05}, "broken_bonds_angstrom": {"In4–O220": 3.58, "In14–O124": 2.93, "In27–O207": 3.7, "In36–O102": 3.29, "Zn50–O70": 2.42, "Zn52–O102": 2.9, "Hf155–O238": 3.53}}]}}, {"charge": "+2", "formation_energy_eV": {"HSE06": -5.14, "HISS": -6.28, "r²SCAN": -3.22}, "in_HSE06": {"net_spin_moment_mu_B": 1, "atoms": [{"atom": "W261", "bonds_angstrom": {"O125": 1.757, "O61": 1.942, "O70": 1.955, "O225": 2.093, "O181": 2.101, "O102": 2.25}, "iao_charge": 1.82}, {"atom": "In27", "bonds_angstrom": {"O81": 2.072, "O75": 2.081, "O181": 2.115, "O240": 2.166, "O234": 2.182}, "iao_charge": 1.16, "iao_charge_in_the_clean_stack": 1.16}, {"atom": "O207", "bonds_angstrom": {"In31": 2.113, "Hf149": 2.16, "Hf150": 2.277, "Hf151": 2.47}, "bond_angles_degrees": [82.1, 86.9, 101.1, 106.9, 144.4, 145.7], "iao_charge": -0.82, "iao_charge_in_the_clean_stack": -0.83}, {"atom": "O125", "bonds_angstrom": {"W261": 1.757, "Hf162": 2.279}, "bond_angles_degrees": [134.1], "iao_charge": -0.64, "iao_charge_in_the_clean_stack": -0.88}, {"atom": "Hf155", "bonds_angstrom": {"O186": 2.024, "O256": 2.046, "O230": 2.048, "O189": 2.078, "O192": 2.139, "O106": 2.316}, "iao_charge": 1.55, "iao_charge_in_the_clean_stack": 1.55}, {"atom": "O238", "bonds_angstrom": {"Zn46": 1.899, "Hf149": 2.081, "In35": 2.105}, "bond_angles_degrees": [109.2, 114.4, 134.3], "iao_charge": -0.97, "iao_charge_in_the_clean_stack": -1.0}], "new_bonds_angstrom": {"In27–O240": 2.17, "Zn49–O99": 2.16, "O61–W261": 1.94, "O70–W261": 1.96, "O102–W261": 2.25, "O125–W261": 1.76, "Hf151–O207": 2.47, "O181–W261": 2.1, "O225–W261": 2.09}, "broken_bonds_angstrom": {"In27–O207": 3.7, "O125–Hf155": 3.17, "Hf155–O238": 3.56}, "largest_move_of_a_host_atom_angstrom": {"within 5 Å": 1.06, "beyond": 0.72}, "hirshfeld_spins": {"W261": 0.78}, "hyperfine_couplings_MHz": [{"atom": "W261", "isotope": "W-183", "isotropic": -46.2, "principal_values": [-111.0, -24.9, -2.7]}, {"atom": "O70", "isotope": "O-17", "isotropic": -2.5, "principal_values": [-21.4, 6.4, 7.5]}, {"atom": "O61", "isotope": "O-17", "isotropic": -2.8, "principal_values": [-18.5, 4.8, 5.3]}, {"atom": "O125", "isotope": "O-17", "isotropic": 6.0, "principal_values": [-1.1, 7.0, 12.2]}], "localised_orbitals": [{"eV": 1.41, "spin": "up", "filling": 1.0, "share_on_the_near_atoms": 0.94, "largest_shares": {"W261": 0.58, "O70": 0.1}}, {"eV": 4.39, "spin": "down", "filling": 0.0, "share_on_the_near_atoms": 0.73, "largest_shares": {"W261": 0.45}}, {"eV": 4.41, "spin": "up", "filling": 0.0, "share_on_the_near_atoms": 0.6, "largest_shares": {"W261": 0.32, "O125": 0.1, "O70": 0.06}}, {"eV": 4.55, "spin": "down", "filling": 0.0, "share_on_the_near_atoms": 0.59, "largest_shares": {"W261": 0.35, "O125": 0.06}}], "included_correction_for_periodic_images_eV": 0.24, "near_atoms_angstrom": {"W261": [0.11, 0.1, 0.21], "O125": [-1.42, -0.08, -0.63], "O61": [1.1, -1.02, -1.03], "O70": [-0.17, -1.21, 1.63], "O225": [0.91, 1.41, -1.22], "O181": [1.89, 0.82, 1.07], "O102": [-0.44, 1.43, 1.94], "Zn50": [-2.41, -1.31, 1.71], "Ga7": [2.22, 2.36, -0.02], "O204": [-1.67, 1.88, -2.23], "Hf150": [2.54, 0.19, -2.21], "In32": [0.04, -3.34, 1.01], "Hf162": [-2.05, -0.02, -2.82], "O230": [-2.05, -2.77, 0.55], "O75": [2.17, -2.53, 1.15], "In27": [3.11, -0.77, 1.75], "O106": [-0.98, -1.85, -3.01], "O107": [0.89, 3.67, 0.18], "O192": [-0.22, -3.61, -1.23], "Hf151": [1.09, -2.53, -2.67], "Hf155": [-2.26, -3.02, -1.47], "O240": [2.01, -0.37, 3.57], "O207": [3.3, -1.91, -1.76], "O256": [-3.43, -1.45, -2.07], "In31": [3.11, -3.57, -0.46], "Zn46": [-4.77, 0.03, 0.43], "O81": [4.83, 0.39, 1.84], "O238": [-5.28, -1.71, -0.14], "O234": [4.43, -2.36, 2.44], "O189": [-2.38, -4.11, -3.23], "O186": [-3.52, -4.46, -0.83], "In35": [-4.96, -3.22, 1.29], "Hf149": [5.41, -1.69, -2.19]}}, "change of HSE06's formation energy in a cell of twice the area, eV": -0.31}, {"charge": "+1", "formation_energy_eV": {"HSE06": -2.78, "HISS": -3.05, "r²SCAN": -1.81}, "in_HSE06": {"net_spin_moment_mu_B": 0, "atoms": [{"atom": "W261", "bonds_angstrom": {"O102": 1.763, "O70": 1.826, "O125": 1.837, "O225": 2.005, "O61": 2.048, "O181": 2.083}, "iao_charge": 2.01}, {"atom": "In5", "bonds_angstrom": {"O250": 2.018, "O105": 2.062, "O249": 2.064, "O191": 2.377, "O260": 2.425}, "iao_charge": 1.2, "iao_charge_in_the_clean_stack": 1.2}, {"atom": "O195", "bonds_angstrom": {"In2": 2.115, "In15": 2.147, "Hf143": 2.159, "Hf144": 2.553}, "bond_angles_degrees": [83.3, 90.9, 94.3, 104.5, 115.4, 140.0], "iao_charge": -0.83, "iao_charge_in_the_clean_stack": -0.85}, {"atom": "In9", "bonds_angstrom": {"O132": 2.05, "O260": 2.143, "O65": 2.153, "O83": 2.19, "O121": 2.269, "O250": 2.42}, "iao_charge": 1.17, "iao_charge_in_the_clean_stack": 1.18}, {"atom": "O218", "bonds_angstrom": {"Ga20": 1.987, "Zn42": 2.062, "In15": 2.084}, "bond_angles_degrees": [98.6, 101.6, 154.2], "iao_charge": -0.94, "iao_charge_in_the_clean_stack": -0.91}, {"atom": "In14", "bonds_angstrom": {"O185": 2.046, "O115": 2.054, "O215": 2.1, "O236": 2.101, "O209": 2.254}, "iao_charge": 1.17, "iao_charge_in_the_clean_stack": 1.17}, {"atom": "O124", "bonds_angstrom": {"Zn52": 2.01, "In37": 2.048, "Zn50": 2.108, "In1": 2.354}, "bond_angles_degrees": [81.7, 90.5, 109.5, 110.1, 119.8, 129.0], "iao_charge": -1.03, "iao_charge_in_the_clean_stack": -0.95}, {"atom": "In24", "bonds_angstrom": {"O253": 2.025, "O77": 2.068, "O93": 2.081, "O222": 2.09}, "bond_angles_degrees": [96.5, 100.5, 101.0, 106.1, 122.5, 125.3], "iao_charge": 1.23, "iao_charge_in_the_clean_stack": 1.25}], "new_bonds_angstrom": {"In5–O260": 2.42, "In6–O240": 2.31, "In14–O209": 2.25, "In27–O240": 2.3, "In29–O209": 2.27, "Zn47–O119": 2.17, "Zn49–O206": 2.15, "Zn50–O124": 2.11, "Zn52–O206": 2.08, "O61–W261": 2.05, "O70–W261": 1.83, "O102–W261": 1.76, "O125–W261": 1.84, "Hf144–O195": 2.55, "O181–W261": 2.08, "O225–W261": 2.01}, "broken_bonds_angstrom": {"In5–O195": 3.31, "In9–O218": 2.78, "In14–O124": 2.98, "In24–O206": 3.48, "In34–O209": 2.85, "In36–O102": 3.39, "In36–O181": 3.15, "In36–O240": 3.3, "In40–O206": 3.03, "Zn48–O65": 2.57, "Zn50–O70": 2.39, "Zn52–O102": 3.06}, "largest_move_of_a_host_atom_angstrom": {"within 5 Å": 1.26, "beyond": 0.76}, "localised_orbitals": [{"eV": 4.34, "spin": "both", "filling": 0.0, "share_on_the_near_atoms": 0.47, "largest_shares": {"W261": 0.24, "O125": 0.04, "In36": 0.04, "O70": 0.04}}, {"eV": 4.5, "spin": "both", "filling": 0.0, "share_on_the_near_atoms": 0.63, "largest_shares": {"W261": 0.36, "O125": 0.08, "O70": 0.07}}, {"eV": 4.69, "spin": "both", "filling": 0.0, "share_on_the_near_atoms": 0.44, "largest_shares": {"W261": 0.24, "O102": 0.07}}], "included_correction_for_periodic_images_eV": 0.04, "near_atoms_angstrom": {"W261": [0.0, 0.0, 0.0], "O102": [-0.76, 1.37, 0.81], "O70": [-0.05, -1.16, 1.41], "O125": [-1.45, -0.69, -0.9], "O225": [0.83, 1.27, -1.31], "O61": [1.11, -1.19, -1.25], "O181": [1.87, 0.52, 0.76], "Ga7": [2.19, 2.24, 0.1], "O204": [-1.71, 1.75, -2.14], "Zn50": [-2.39, -1.39, 1.86], "Hf150": [2.54, 0.13, -2.16], "O230": [-1.98, -2.87, 0.7], "In32": [0.07, -3.44, 1.0], "O75": [2.1, -2.71, 1.06], "Hf162": [-2.09, -0.06, -2.93], "In27": [3.24, -0.95, 1.25], "O107": [0.89, 3.56, 0.18], "In37": [0.46, -1.42, 3.71], "Zn52": [-2.08, 0.73, 3.49], "O124": [-1.58, -1.2, 3.79], "O93": [0.58, -3.53, 3.12], "O222": [0.69, 4.26, 2.9], "O215": [-2.44, 1.18, 5.35], "In1": [-2.92, -2.97, 4.56], "In24": [-0.26, -5.23, 3.99], "O77": [-2.3, -4.89, 4.05], "In14": [-2.0, -0.42, 6.64], "O185": [-2.1, -2.45, 6.37], "O115": [-0.45, 0.63, 7.47], "O253": [0.25, -4.78, 5.89], "O236": [-4.1, -0.33, 6.78], "O65": [4.08, -1.49, 7.0], "O83": [1.94, -2.96, 8.12], "O209": [-2.36, -0.81, 8.84], "In9": [4.04, -2.78, 8.73], "O260": [4.4, -4.66, 7.75], "Zn42": [2.82, 5.02, 8.34], "O121": [-4.72, -2.41, 8.86], "Ga20": [0.92, -3.89, 9.55], "O132": [3.69, -1.21, 9.99], "O105": [-4.22, 4.6, 9.03], "O249": [4.11, 3.95, 9.53], "O218": [2.62, -4.8, 10.02], "In2": [3.46, 3.13, 11.39], "O250": [4.86, -3.61, 10.85], "In5": [5.24, -5.36, 9.92], "In15": [2.75, -4.4, 12.06], "O191": [-4.3, 5.09, 11.71], "Hf144": [1.46, 3.92, -13.03], "Hf143": [4.51, 5.24, -12.04], "O195": [3.68, 4.77, 12.71]}}, "change of HSE06's formation energy in a cell of twice the area, eV": -0.03}], "charges_tried_and_not_held": {"HSE06": {"0": "an electron lay in the stack's own empty states, wholly or in part"}, "r²SCAN": {"0": "an electron lay in the stack's own empty states, wholly or in part", "−1": "an electron lay in the stack's own empty states, wholly or in part"}}, "agreement_of_the_functionals": {"formation_energies_of_one_sign": "3 of 3"}, "run_times": ["r²SCAN relaxation in our DFT code, 16 runs (260 atoms): 135 to 1,989 s each on 16 vCPUs (AMD EPYC, AMD EPYC 9755, Intel Xeon).", "search of the defect's forms with the learned potential PET-MAD, 2 runs (260 atoms): 321 to 348 s each on 16 vCPUs (AMD EPYC).", "r²SCAN single point with a search for lower states in our DFT code, 4 runs (260 atoms): 209 to 420 s each on 32 vCPUs (AMD EPYC).", "r²SCAN rough single points on the proposed forms in our DFT code, 2 runs (260 atoms): 140 to 538 s each on 16 vCPUs (AMD EPYC, Intel Xeon).", "relaxations with a learned potential, and not DFT, 5 runs (260 atoms): 7 to 15 s each on one shared H100.", "HSE06 relaxation in our DFT code (260 atoms): 35 s on one H200.", "HSE06 single point with a search for lower states in our DFT code (260 atoms): 1,199 s on 32 vCPUs (AMD EPYC).", "HSE06 relaxation in our DFT code, 3 runs (260 atoms): 409 to 1,625 s each on 32 vCPUs (AMD EPYC, Intel Xeon).", "HSE06 relaxation in our DFT code, 6 runs (260 to 520 atoms): 41 to 207 s each on one H100.", "HSE06 single point with a search for lower states in our DFT code, 4 runs (260 atoms): 67 to 84 s each on one H100.", "HISS single point with a search for lower states in our DFT code, 3 runs (260 atoms): 88 to 108 s each on one H100.", "HISS single point with a search for lower states in our DFT code (260 atoms): 1,479 s on 32 vCPUs (AMD EPYC).", "TASK single point with a search for lower states in our DFT code, 3 runs (260 atoms): 20 to 38 s each on one H100.", "TASK single point with a search for lower states in our DFT code (260 atoms): 177 s on 32 vCPUs (AMD EPYC).", "r²SCAN relaxation in our DFT code (260 atoms): 25 s on one H100."]}